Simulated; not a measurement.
{"formula": "Sr3Rh4Ga4", "space_group": "I-43m", "property": "plasma frequency and Fermi velocity", "method": {"name": "r²SCAN", "program": "The DFT code and BoltzTraP2 26.3.1", "known_error": "In our tests on 28 metals, its plasma frequencies missed the measured ones by 13% in the median and were mostly too high, most of all in the magnets Fe and FeSn, at 1.7 and 2.6 times the measured."}, "notes": ["BoltzTraP2 interpolated the bands from 256 irreducible k-points. The sums over the Fermi surface are at 300 K, without spin–orbit coupling. The plasma frequency is Drude's, unscreened. All electrons are taken to have one mean free path λ, which isn't calculated. Correlations that make electrons heavier are left out."], "values": {"plasma_frequency_eV": 2.26, "rms_fermi_velocity_1e5_m_per_s": 3.11, "resistivity_times_mean_free_path_1e-16_ohm_m2": 32.8}, "structure": {"cell": {"a": 7.742}, "sites": [["Sr", "6b", 0, 0.5, 0.5], ["Rh", "8c", 0.1296, 0.1296, 0.1296], ["Ga", "8c", 0.3114, 0.3114, 0.3114]], "relaxed_in": "r²SCAN", "starting_structure": "a calculated one, made by putting other elements into a structure from the Materials Project or the Crystallography Open Database and relaxing it with the learned potential PET-OMat"}, "ground_state": {"method": "r²SCAN", "program": "dft", "energy_above_hull_meV_per_atom": 29, "magnetic_order": "none"}, "notes_on_the_results": {"notes": ["On their own k-mesh, these sums have 0.43 states per eV and atom at the Fermi level."]}, "run_times": {"this_property": ["r²SCAN single point with band energies, 2 runs (11 atoms, 6×6×6 k-mesh): 19 s (bands at 20 k-points) and 28 s (bands at 47 k-points) on 4 vCPUs (AMD EPYC).", "r²SCAN single point with band energies, 5 runs (11 atoms, 6×6×6 k-mesh): from 14 s (bands at 104 k-points) to 42 s (bands at 320 k-points) on 16 vCPUs (AMD EPYC), summing to 2.4 min.", "BoltzTraP2, band interpolation and Boltzmann transport, 4 runs (11 atoms, 5 bands): from 3 s (47 irreducible k-points) to 4 s (256 irreducible k-points) on 4 vCPUs (AMD EPYC), summing to 15 s.", "Together these used 43 vCPU-minutes."]}}